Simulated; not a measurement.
{"formula": "Ba2PuO2(PO4)2", "space_group": "C2/m", "property": "relaxed structure and formation energy", "method": {"name": "r²SCAN+U (U = 1 eV on Pu)", "program": "dft", "known_error": "On 18 oxides and halides of Np and Pu in our tests, each left out of the fit of its elements' energies, it missed measured formation enthalpies by 0.04 eV per atom on average, but, partly against estimated enthalpies, it put some halides 0.05 to 0.27 too low."}, "notes": ["A learned potential took the relaxation's first steps, and DFT finished it. No distortion of lower symmetry was looked for, except any that an order of spins or orbitals brings, so the crystal may be unstable against one.", "The values with spin–orbit coupling rest on a further run, with no atom moved and the spins started along c. All the others leave it out.", "The hull is built from a list of measured and predicted phases of these elements, in the same method. Most of those were relaxed by a learned potential and then loosely by DFT, which in a few left the potential's cell as it was.", "The energies of the metals with a U, and of O₂, F₂ and Cl₂, each have a shift that is fitted to measured formation enthalpies.", "The density takes Pu's mass number as 244.", "A label such as O1 counts that element's sites, in the structure's order.", "The formation energy is relative to bcc Ba, Pu's fitted energy, black P (measured enthalpies usually start from red P or else from white P, which lies higher) and O₂'s fitted energy.", "Our list of phases has no other structure of this formula, so none was compared.", "The moments on plutonium are the spins alone, without the orbital moment, which opposes the spin and is usually as large or larger. The real moments on plutonium, and their order, may be quite different, or they may vanish.", "Plutonium has no stable isotope, so this crystal is radioactive.", "The formation energy isn't corrected for spin–orbit coupling.", "In our tests on NpO₂ and PuO₂, the gap in r²SCAN+U was 0.9 to 1.4 eV too narrow (against the measured gaps in McCleskey et al., J. Appl. Phys. 113, 013515, 2013).", "With spin–orbit coupling a gap in r²SCAN+U is usually too narrow, so it needn't be nearer the real one than the gap without.", "r²SCAN+U can choose the wrong magnetic order, or give one to a crystal that really has none."], "caution": "Some of these results are doubtful; see the notes after them.", "values": {"formation_energy_eV_per_atom": -3.025, "energy_above_hull_meV_per_atom": 0, "band_gap_eV": 1.92, "gap_is_direct": false, "least_direct_gap_eV": 1.95, "density_g_per_cm3": 5.26, "volume_Å3_per_atom": 15.58, "magnetic_order": "ferromagnetic", "kind_of_order_is_decided_in_this_method": false, "net_moment_μB_per_formula_unit": 2.0, "band_gap_with_spin_orbit_eV": 1.8, "dimensions_of_bonding": 3, "is_polar": false, "nearest_neighbours_Å": {"P–O": 1.52, "Pu–O": 1.75, "Ba–O": 2.67}, "neighbours": {"Ba": "11 O at 2.67 to 3.36 Å", "Pu": "6 O (2 at 1.75 and 4 at 2.30 Å, the nearest two 180° apart) [PuO₆ octahedron, uneven bonds, angles 83 to 97°]", "P": "4 O (2 at 1.52 and 2 at 1.57 Å)", "O1": "1 Pu at 1.75 Å and 2 Ba at 3.36 Å", "O2": "1 P at 1.52 Å and 3 Ba (1 at 2.86 and 2 at 3.00 Å)", "O3": "1 P at 1.52 Å and 2 Ba at 2.67 and 2.74 Å", "O4": "1 P at 1.57 Å, 1 Pu at 2.30 Å and 2 Ba at 2.95 and 2.96 Å"}, "shortest_distances_of_other_pairs_Å": {"Ba–P": 3.34}, "lowest_mixture_of_other_formulas": [{"formula": "Ba3(PO4)2", "space_group": "R-3m", "share_of_atoms": 0.433, "formation_energy_eV_per_atom": -3.242, "structure_is_from": "the Materials Project"}, {"formula": "BaPu(PO4)2", "space_group": "C2/c", "share_of_atoms": 0.4, "formation_energy_eV_per_atom": -3.129, "structure_is_by_analogy": true}, {"formula": "PuO2", "space_group": "Fm-3m", "share_of_atoms": 0.1, "formation_energy_eV_per_atom": -3.613, "structure_is_from": "the Materials Project"}, {"formula": "O2", "share_of_atoms": 0.067}], "energy_above_that_mixture_meV_per_atom": -7}, "structure": {"cell": {"a": 12.492, "b": 5.514, "c": 6.96, "beta": 102.9}, "sites": [["Ba", "4i", 0.3354, 0, 0.2928], ["Pu", "2a", 0, 0, 0], ["P", "4i", 0.3518, 0, 0.7788], ["O", "4i", 0.0193, 0, 0.7591], ["O", "4i", 0.2415, 0, 0.6314], ["O", "4i", 0.4478, 0, 0.6781], ["O", "8j", 0.1415, 0.2755, 0.0811]], "relaxed_in": "r²SCAN+U (U = 1 eV on Pu)", "before_relaxation": {"source": "a guess, made by putting other elements into another crystal's structure, and relaxing or resizing it with learned potentials", "space_group": "C2/m", "cell": {"a": 12.528, "b": 5.436, "c": 6.994, "beta": 102.4}, "sites": [["Ba", "4i", 0.3363, 0, 0.2934], ["Pu", "2a", 0, 0, 0], ["P", "4i", 0.3531, 0, 0.7761], ["O", "4i", 0.0295, 0, 0.7635], ["O", "4i", 0.2444, 0, 0.6293], ["O", "4i", 0.4495, 0, 0.6776], ["O", "8j", 0.1417, 0.2725, 0.0854]]}}, "notes_on_the_results": {"notes": ["The lowest orders that were compared lie within 1 meV per magnetic atom of each other, so in this method the crystal would order only below about 10 K, if at all, unless other pairs of spins couple more strongly.", "Through its 11 O, Ba shares edges with 7 Ba, 3 Pu and 4 P, and a corner with 1 P. Through its 6 O, Pu shares edges with 6 Ba, and corners with 4 P. Through its 4 O, P shares edges with 4 Ba, and corners with 1 Ba and 2 Pu.", "The magnetic order is undecided, since the lowest states are too close to rank with confidence.", "Occupations of the f shells' natural orbitals, out of 1 for each spin, with U = 1 eV on Pu: Pu, majority 0.99 × 2, 0.68, 0.35 × 2, 0.11, 0.09 and minority 0.62, 0.26 × 2, 0.09 × 2, 0.03, 0.01. These 5f orbitals are found without spin–orbit coupling, which would mix them, so the real states are combinations of them.", "The electrons with a U may settle in several states, and this is the lowest that a search found in this cell.", "The band gap is indirect, from a point near k = (0.2, 0, −0.2) to the zone-boundary point k = (0.5, 0.5, −0.5). Both edges of the gap belong to the majority spin. The least direct gap within one spin lies at the zone-boundary point k = (0.5, 0.5, −0.5). Here k is in the reciprocal axes of the conventional cell."]}, "run_times": {"relaxation_and_ground_state": ["The learned potential PET-OMat, first guess at the structure, which DFT may not use (15 atoms): 12 s on 4 vCPUs (AMD EPYC).", "r²SCAN+U single point, 11 runs: from 21 s (15 atoms, 30 k-points, light settings) to 53 s (30 atoms, 15 k-points, spin-polarised, light settings) on 4 vCPUs, summing to 7.1 min.", "r²SCAN+U single point, 7 runs (spin-polarised): from 11 s (30 atoms, 18 k-points, light settings) to 68 s (15 atoms, 192 k-points) on 16 vCPUs, summing to 3.7 min.", "r²SCAN+U search for the lowest filling of the orbitals, 2 runs (15 atoms, 15 k-points, spin-polarised, light settings): 31 to 56 s each on 4 vCPUs (Intel Xeon).", "r²SCAN+U relaxation (15 atoms, 48 k-points, spin-polarised, 10 steps): 88 s on 16 vCPUs (Intel Xeon).", "r²SCAN+U single point with band energies, 3 runs (15 atoms, 240 k-points, spin-polarised): from 27 s (bands at 89 k-points) to 59 s (bands at 25 k-points) on 16 vCPUs, summing to 2.1 min.", "r²SCAN+U single point with band energies (15 atoms, 30 k-points, bands at 13 k-points, spin-polarised): 50 s on 4 vCPUs (Intel Xeon).", "r²SCAN+U+SOC single point with band energies, 2 runs (15 atoms, 30 k-points): 59 s (bands at 13 k-points) and 2.9 min (with a search for the band edges over many further k-points) on 16 vCPUs.", "Together these used 3.6 vCPU-hours."]}}